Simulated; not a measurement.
{"formula": "NaNp2F8", "space_group": "C2/m", "property": "relaxed structure and formation energy", "method": {"name": "r²SCAN+U (U = 1 eV on Np)", "program": "dft", "known_error": "On 18 oxides and halides of Np and Pu in our tests, each left out of the fit of its elements' energies, it missed measured formation enthalpies by 0.04 eV per atom on average, but, partly against estimated enthalpies, it put some halides 0.05 to 0.27 too low."}, "notes": ["A learned potential took the relaxation's first steps, and DFT finished it. No distortion of lower symmetry was looked for, except any that an order of spins or orbitals brings, so the crystal may be unstable against one.", "The values with spin–orbit coupling rest on a further run, with no atom moved and the spins started along c. All the others leave it out.", "The hull is built from a list of measured and predicted phases of these elements, in the same method. Most of those were relaxed by a learned potential and then loosely by DFT, which in a few left the potential's cell as it was.", "The energies of the metals with a U, and of O₂, F₂ and Cl₂, each have a shift that is fitted to measured formation enthalpies.", "In our tests on halides, partly against estimated enthalpies, the method favoured trivalent Np too much, by up to 0.25 eV per atom, which bears on the energy above the hull.", "The states at the Fermi level are averaged over about 0.1 eV.", "A label such as F1 counts that element's sites, in the structure's order.", "The formation energy is relative to bcc Na, Np's fitted energy and F₂'s fitted energy.", "Our list of phases has no other structure of this formula, so none was compared.", "The moments on neptunium are the spins alone, without the orbital moment, which opposes the spin and is usually as large or larger. The real moments on neptunium, and their order, may be quite different, or they may vanish.", "Neptunium has no stable isotope, so this crystal is radioactive.", "The formation energy isn't corrected for spin–orbit coupling.", "r²SCAN+U can choose the wrong magnetic order, or give one to a crystal that really has none."], "caution": "Some of these results are doubtful; see the notes after them.", "structure": {"cell": {"a": 13.903, "b": 3.93, "c": 5.59, "beta": 113.9}, "sites": [["Na", "2a", 0, 0, 0], ["Np", "4i", 0.3382, 0, 0.3369], ["F", "4i", 0.0986, 0, 0.4392], ["F", "4i", 0.1767, 0, 0.9491], ["F", "4i", 0.2929, 0, 0.6913], ["F", "4i", 0.4801, 0, 0.2449]], "relaxed_in": "r²SCAN+U (U = 1 eV on Np)", "before_relaxation": {"source": "a calculated one from the Alexandria database", "space_group": "C2/m", "cell": {"a": 14.636, "b": 3.82, "c": 5.716, "beta": 110.19}, "sites": [["Na", "2a", 0, 0, 0], ["Np", "4i", 0.332, 0, 0.3217], ["F", "4i", 0.0995, 0, 0.4555], ["F", "4i", 0.183, 0, 0.9599], ["F", "4i", 0.2859, 0, 0.674], ["F", "4i", 0.4626, 0, 0.2149]]}}, "values": {"formation_energy_eV_per_atom": -3.884, "energy_above_hull_meV_per_atom": 18, "band_gap_eV": 0.0, "states_at_fermi_level_per_eV_per_atom": 0.79, "unenhanced_sommerfeld_coefficient_mJ_per_K2_per_mol_of_atoms": 1.86, "density_g_per_cm3": 7.72, "volume_Å3_per_atom": 12.69, "magnetic_order": "ferromagnetic", "kind_of_order_is_decided_in_this_method": false, "net_moment_μB_per_formula_unit": 7.0, "band_gap_with_spin_orbit_eV": 0.0, "states_at_fermi_level_with_spin_orbit_per_eV_per_atom": 0.73, "dimensions_of_bonding": 3, "is_polar": false, "nearest_neighbours_Å": {"Np–F": 2.23, "Na–F": 2.28}, "neighbours": {"Na": "8 F (2 at 2.28, 4 at 2.47 and 2 at 2.59 Å) [distorted NaF₈ cube]", "Np": "10 F at 2.23 to 2.66 Å", "F1": "1 Na at 2.28 Å and 2 Np at 2.30 Å", "F2": "3 Np (1 at 2.41 and 2 at 2.49 Å) and 1 Na at 2.59 Å", "F3": "3 Np (1 at 2.31 and 2 at 2.64 Å)", "F4": "2 Np at 2.23 and 2.66 Å and 2 Na at 2.47 Å"}, "shortest_distances_of_other_pairs_Å": {"Na–Na": 3.93, "Np–Np": 3.93, "Na–Np": 3.99}, "lowest_mixture_of_other_formulas": [{"formula": "NpF3", "space_group": "P6_3cm", "share_of_atoms": 0.364, "formation_energy_eV_per_atom": -4.209, "structure_is_by_analogy": true}, {"formula": "NaNp2F9", "space_group": "Cc", "share_of_atoms": 0.364, "formation_energy_eV_per_atom": -3.836, "structure_is_by_analogy": true}, {"formula": "Na2NpF6", "space_group": "Immm", "share_of_atoms": 0.273, "formation_energy_eV_per_atom": -3.584, "structure_is_from": "our own calculations"}], "energy_above_that_mixture_meV_per_atom": 18}, "notes_on_the_results": {"notes": ["Through its 8 F, Na shares edges with 2 Na and 8 Np, and corners with 2 Np. Through its 10 F, Np shares faces with 2 Np, edges with 4 Na and 5 Np, and a corner with 1 Na.", "The NaNp₂F₉ in the mixture lies 4 meV per atom below a measured form, which is in space group Pnma (COD 2106862).", "The magnetic order is undecided, since the lowest states are too close to rank with confidence.", "Occupations of the f shells' natural orbitals, out of 1 for each spin, with U = 1 eV on Np: Np, majority 1.00 × 3, 0.53, 0.06, 0.04 × 2 and minority 0.05, 0.04, 0.03 × 2, 0.02 × 2, 0.01. These 5f orbitals are found without spin–orbit coupling, which would mix them, so the real states are combinations of them.", "The electrons with a U may settle in several states, and this is the lowest that a search found in this cell.", "Its Fermi level lies about 0.1 eV above a gap of about 1.0 eV, with 1 electron between them for every 11 atoms, and about 0.1 eV below a gap of about 1.6 eV, with 1 hole between them for every 11 atoms.", "The crystal comes out as a metal with its U, which suits insulators: a U favours moments, and an order of charges or orbitals that would open a gap can be missed."]}, "run_times": {"relaxation_and_ground_state": ["The learned potential PET-OMat, first guess at the structure, which DFT may not use (11 atoms): 8 s on 4 vCPUs (Intel Xeon).", "r²SCAN+U single point, 10 runs (11 atoms, spin-polarised): from 28 s (48 k-points, light settings) to 7.3 min (144 k-points, light settings) on 4 vCPUs (Intel Xeon), summing to 16 min.", "r²SCAN+U single point, 20 runs (spin-polarised): from 24 s (22 atoms, 72 k-points, light settings) to 2.6 min (11 atoms, 800 k-points) on 16 vCPUs, summing to 17 min.", "r²SCAN+U search for the lowest filling of the orbitals, 2 runs (11 atoms, spin-polarised, light settings): 34 s (20 k-points) and 34 s (30 k-points) on 4 vCPUs (Intel Xeon).", "r²SCAN+U relaxation, 2 runs (11 atoms, spin-polarised): 72 s (315 k-points, 2 steps) and 1.9 min (288 k-points, 10 steps) on 16 vCPUs.", "r²SCAN+U single point with band energies, 2 runs (11 atoms, 800 k-points, spin-polarised): 73 s (bands at 20 k-points) and 1.9 min (bands at 414 k-points) on 16 vCPUs (Intel Xeon).", "r²SCAN+U single point with density of states (11 atoms, 144 k-points, 1,152-point k-mesh for the density of states, spin-polarised): 41 s on 16 vCPUs (Intel Xeon).", "r²SCAN+U+SOC single point with density of states (11 atoms, 144 k-points, 1,152-point k-mesh for the density of states): 5.5 min on 16 vCPUs (Intel Xeon).", "Together these used 8.9 vCPU-hours."]}}